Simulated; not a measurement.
{"formula": "Na3Sc2TiTe6", "space_group": "C2/m", "property": "electric field gradients and quadrupole couplings", "method": {"name": "r²SCAN+rVV10", "program": "dft", "known_error": "In our tests on 74 crystals, none a known magnet or with a U, 83 quadrupole couplings lay typically 10% from the measured ones, but small ones can be far off, and in four salts with nearly degenerate d orbitals Fe's Mössbauer splittings were mostly 1.6 to 3 times too large."}, "notes": ["The gradients are for atoms at rest. Vzz is the tensor's principal value of largest size. A coupling is the size of eQVzz/h, for the isotope's tabulated quadrupole moment Q (Stone, IAEA, INDC(NDS)-0833, 2021). A site's number counts its element's sites in the structure's order.", "Spin–orbit coupling is left out, which can move the gradients at and beside Te. In our tests it moved some heavy elements' by next to nothing, and Bi's in Bi₂Se₃ by over half.", "The remaining notes are on the crystal's structure and ground state.", "Without a U, the gap in r²SCAN+rVV10 of a compound with moments on an open d shell can be several times too narrow.", "With spin–orbit coupling a gap in r²SCAN+rVV10 is usually too narrow, so it needn't be nearer the real one than the gap without.", "r²SCAN+rVV10 can choose the wrong magnetic order, or give one to a crystal that really has none."], "caution": "Some of these results are doubtful; see the notes after them.", "structure": {"cell": {"a": 7.222, "b": 12.52, "c": 7.792, "beta": 107.95}, "sites": [["Na", "2a", 0, 0, 0], ["Na", "4g", 0, 0.3313, 0], ["Sc", "4h", 0, 0.1671, 0.5], ["Ti", "2d", 0, 0.5, 0.5], ["Te", "4i", 0.2471, 0, 0.7197], ["Te", "8j", 0.2373, 0.3367, 0.7208]], "relaxed_in": "r²SCAN+rVV10", "starting_structure": "a calculated one from the Alexandria database"}, "values": {"sites": {"Na1": {"Vzz_1e21_V_per_m2": 0.22, "asymmetry": 0.82, "Vzz_axis": "at 87° to its shortest bond (to Te)", "isotope": "23Na", "quadrupole_coupling_size_MHz": 0.557, "highest_NQR_line_MHz": 0.309}, "Na2": {"Vzz_1e21_V_per_m2": -0.155, "asymmetry": 0.46, "Vzz_axis": "at 28° to its shortest bond (to Te)", "isotope": "23Na", "quadrupole_coupling_size_MHz": 0.39, "highest_NQR_line_MHz": 0.202}, "Sc": {"Vzz_1e21_V_per_m2": -0.41, "asymmetry": 0.12, "isotope": "45Sc", "quadrupole_coupling_size_MHz": 2.2, "highest_NQR_line_MHz": 0.471}, "Ti": {"Vzz_1e21_V_per_m2": 7.29, "asymmetry": 0.29, "isotope": "49Ti", "quadrupole_coupling_size_MHz": 43.5, "highest_NQR_line_MHz": 9.25}, "Te1": {"Vzz_1e21_V_per_m2": 4.22, "asymmetry": 0.38}, "Te2": {"Vzz_1e21_V_per_m2": 4.17, "asymmetry": 0.37}}}, "ground_state": {"method": "r²SCAN+rVV10", "program": "dft", "energy_above_hull_meV_per_atom": 9, "magnetic_order": "antiferromagnetic", "kind_of_order_is_decided_in_this_method": false}, "notes_on_the_results": {"notes": ["The gradients are those of the magnetic state, whose order, uneven filling of the orbitals or slight distortion can give a site a gradient or an asymmetry that the structure's symmetry forbids. Where it makes a site's atoms differ, the largest is given. Vzz runs from −4.13 to +4.17 at Te2. An NQR line leaves out the hyperfine field of that order, which would split it.", "Where the asymmetry is near 1, Vzz's sign and axis say little.", "The remaining notes are on the crystal's structure and ground state.", "The magnetic order is undecided, since the lowest states are too close to rank with confidence. The spins lie 7.2 Å or more apart and hardly couple, so they would be paramagnetic at all but the lowest temperatures.", "The gap depends on the order: in r²SCAN+rVV10 and on the same k-points, another state, with a net moment of 1.0 μB per formula unit, has a gap that is 0.11 eV narrower.", "In its magnetic order, a distortion shifts atoms by up to 0.02 Å, which is averaged out in the structure that is given.", "The ground state's band edges weren't searched for again with spin–orbit coupling, so its gap with that may be too wide."]}, "run_times": {"this_property": ["r²SCAN+rVV10 single point with electric field gradients (24 atoms, 72 k-points, spin-polarised): 3.2 min on 16 vCPUs (AMD EPYC)."]}}